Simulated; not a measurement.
{"formula": "Y3Mg3RhCu2", "space_group": "P-62m", "property": "relaxed structure and formation energy", "method": {"name": "r²SCAN", "program": "dft", "known_error": "On alloys and other crystals with few anions or none in our tests, it missed measured formation enthalpies by 0.05 eV per atom and volumes by 1.5% on average. Its competing phases and elements may have used any of our builds. Put on one zero, their energies agreed within 0.13 meV per atom in nine of ten, but about one magnetic run in fifty ended in another state."}, "notes": ["A learned potential took the relaxation's first steps, and DFT finished it. No distortion of lower symmetry was looked for, except any that an order of spins or orbitals brings, so the crystal may be unstable against one.", "The hull is built from a list of measured and predicted phases of these elements, in the same method. Most of those were relaxed by a learned potential and then loosely by DFT, which in a few left the potential's cell as it was.", "In our tests the cohesive energies of 22 transition metals missed by 0.4 eV per atom on average, and a compound carries its elements' errors in proportion.", "The states at the Fermi level are averaged over about 0.1 eV.", "The formation energy is relative to hcp Y (ferromagnetic in r²SCAN, unlike the real metal; the moments lower that metal by about 40 meV per Y atom), hcp Mg, fcc Rh and fcc Cu.", "Our list of phases has no other structure of this formula, so none was compared."], "structure": {"cell": {"a": 7.292, "c": 4.151}, "sites": [["Y", "3f", 0.4077, 0, 0], ["Mg", "3g", 0.7595, 0, 0.5], ["Rh", "1a", 0, 0, 0], ["Cu", "2d", "1/3", "2/3", 0.5]], "relaxed_in": "r²SCAN", "before_relaxation": {"source": "a calculated one from the Open Quantum Materials Database", "space_group": "P-62m", "cell": {"a": 7.303, "c": 4.155}, "sites": [["Y", "3f", 0.4077, 0, 0], ["Mg", "3g", 0.759, 0, 0.5], ["Rh", "1a", 0, 0, 0], ["Cu", "2d", "1/3", "2/3", 0.5]]}}, "values": {"formation_energy_eV_per_atom": -0.326, "energy_above_hull_meV_per_atom": 32, "cohesive_energy_eV_per_atom": 3.74, "band_gap_eV": 0.0, "states_at_fermi_level_per_eV_per_atom": 0.94, "unenhanced_sommerfeld_coefficient_mJ_per_K2_per_mol_of_atoms": 2.22, "density_g_per_cm3": 4.95, "volume_Å3_per_atom": 21.24, "magnetic_order": "none", "dimensions_of_bonding": 3, "is_polar": false, "nearest_neighbours_Å": {"Mg–Rh": 2.72, "Mg–Cu": 2.83, "Y–Rh": 2.97}, "neighbours": {"Y": "1 Rh at 2.97 Å, 4 Cu at 3.03 Å and 6 Mg (2 at 3.30 and 4 at 3.32 Å)", "Mg": "2 Rh at 2.72 Å, 2 Cu at 2.83 Å, 2 Mg at 3.04 Å and 6 Y (2 at 3.30 and 4 at 3.32 Å)", "Rh": "6 Mg at 2.72 Å and 3 Y at 2.97 Å", "Cu": "3 Mg at 2.83 Å and 6 Y at 3.03 Å"}, "shortest_distances_of_other_pairs_Å": {"Y–Y": 3.83}, "lowest_mixture_of_other_formulas": [{"formula": "Y2MgCu2", "space_group": "P4/mbm", "share_of_atoms": 0.423, "formation_energy_eV_per_atom": -0.232, "structure_is_from": "the Materials Project"}, {"formula": "YMgRh", "space_group": "Pnma", "share_of_atoms": 0.333, "formation_energy_eV_per_atom": -0.664, "structure_is_by_analogy": true}, {"formula": "Y5Mg13Cu5", "space_group": "Cmcm", "share_of_atoms": 0.243, "formation_energy_eV_per_atom": -0.157, "structure_is_from": "the Materials Project"}], "energy_above_that_mixture_meV_per_atom": 32}, "notes_on_the_results": {"notes": ["No lower state came from starting with parallel or opposed spins."]}, "run_times": {"relaxation_and_ground_state": ["The learned potential PET-MAD, first guess at the structure, which DFT may not use (9 atoms): 11 s on 4 vCPUs (AMD EPYC).", "r²SCAN single point, 15 runs: from 8 s (9 atoms, 225 k-points, light settings) to 44 s (18 atoms, 5×5×5 k-mesh, spin-polarised, light settings) on 4 vCPUs (AMD EPYC), summing to 5.7 min.", "r²SCAN single point, 5 runs (18 atoms, spin-polarised, light settings): from 26 s (162 k-points) to 40 s (180 k-points) on 16 vCPUs (AMD EPYC), summing to 2.9 min.", "r²SCAN relaxation (9 atoms, 225 k-points, 6 steps): 22 s on 4 vCPUs (AMD EPYC).", "r²SCAN single point with band energies (9 atoms, 360 k-points, bands at 120 k-points): 14 s on 16 vCPUs (AMD EPYC).", "Together these used 74 vCPU-minutes."]}}